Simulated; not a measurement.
{"formula": "Mg3Ag2Au2", "space_group": "C2/m", "property": "orbital make-up of the electronic states", "method": {"name": "r²SCAN, with Löwdin's projections of the states", "program": "our DFT code", "known_error": "In our tests on 61 crystals, our DFT code and VASP agreed within 0.05 eV on a centre and 1 point on a share nine times in ten, but another choice of orbitals often changes a share by 10 to 60% of itself, and typically moves a centre by 0.1 eV, or by 0.3 for an early metal's d and 0.7 for a metal's p."}, "notes": ["Our DFT code projects the states on free atoms' orbitals, made orthogonal by Löwdin's method, and our own script averages over energy, so counts and shares are approximate.", "A shell's centre is the mean energy of the middle 80% of its filled states, over all its element's atoms, and its marks are the means around their 10% and 90% points. Its count includes its share of the bonds, so a formally empty shell has one too.", "Energies are from the Fermi level, and states are counted down to −12 eV. A shell may have gaps between its marks, so its centre is a mean and needn't be a level. Weight in a distant band can pull a mark far out, and the centre too.", "Densities of states are of both spins, and are converged to about 5%, except beside narrow peaks and in dips. Those at the Fermi level are averaged over about 0.1 eV, so beside a steep edge they take in its tail.", "These states are calculated without spin–orbit coupling, which would split Au 5d."], "caution": "Some of these results are doubtful; see the notes after them.", "structure": {"cell": {"a": 8.018, "b": 4.579, "c": 7.228, "beta": 110.82}, "sites": [["Mg", "2a", 0, 0, 0], ["Mg", "4i", 0.4211, 0, 0.2676], ["Ag", "4i", 0.1422, 0, 0.4281], ["Au", "4i", 0.2852, 0, 0.8511]], "relaxed_in": "r²SCAN", "starting_structure": "a calculated one from the Alexandria database"}, "values": {"filled_shells": {"Ag 4d": {"electrons_per_atom": 9.9, "centre_eV": -5.09, "lower_mark_eV": -6.2, "upper_mark_eV": -4.0}, "Au 5d": {"electrons_per_atom": 9.8, "centre_eV": -5.03, "lower_mark_eV": -6.1, "upper_mark_eV": -3.8}}, "states_at_the_fermi_level_per_eV_per_atom": 0.27, "mean_states_per_eV_per_atom_in_ranges_from_the_fermi_level": {"−1.5 to 0 eV": 0.29, "−0.3 to 0 eV": 0.29, "0 to 0.3 eV": 0.27, "0 to 1.5 eV": 0.25}, "shares_at_the_fermi_level_percent": {"Au 5d": 5, "Ag 4d": 3, "the rest": 92}, "states_at_the_fermi_level_per_eV_per_atom_of_its_element": {"Ag 4d": 0.029, "Au 5d": 0.047}}, "ground_state": {"method": "r²SCAN", "program": "our DFT code", "energy_above_hull_meV_per_atom": 40, "magnetic_order": "none"}, "notes_on_the_results": {"notes": ["Within 1.5 eV of the Fermi level the density of states, per eV and atom and averaged over about 0.1 eV, is highest (0.30) at −0.30 eV. Within 1.5 eV of the Fermi level it is lowest (0.22) at the upper end of that range.", "The rest of the states lies in shells that aren't named, such as most elements' outer s, or in no orbital, as between the atoms. At the Fermi level it is so large that the named shells are a poor description. Most metals' empty p shells aren't projected on, so their neighbours' counts and shares take in part of that weight."]}, "run_times": {"this_property": ["Our DFT code, r²SCAN single point with density of states (7 atoms, 600 k-points, 3,240-point k-mesh for the density of states): 30 s on 16 vCPUs (AMD EPYC)."]}}